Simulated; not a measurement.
{"material": "amorphous Si₅₈N₄₂ at 2.800 g/cm³", "family": "covalent amorphous films", "design": {"base": "Si", "second": "N", "second_percent": 42, "third": null, "third_percent": 0, "fourth": null, "fourth_percent": 0, "packing": 101}, "nominal_atomic_percent": {"N": 42.0, "Si": 58.0}, "method": "One cell of this glass, which learned potentials quenched from the melt and DFT then relaxed. One cell's values scatter about the glass's. Springs hindered gas molecules from forming while it was hot, and where there is Si they also hinder any O from bonding to C or H. The density is an input. So fast a quench leaves far more dangling bonds than a real film has, and the composition may really crystallise or unmix. VASP then calculated the cells in r²SCAN+rVV10 at one k-point, without spin. A cell counts as relaxed if no force is over 0.15 eV/Å. A learned potential proposes how the ions follow a strain or a field, and directions in which it slides are pinned. That can leave one cell's modulus a fifth too high. The moduli are Voigt's averages, an upper bound. Neighbours are counted within 0.4 Å of the sum of their covalent radii but not across four-membered rings, and their means are over the atoms other than hydrogen. The mean bond length averages each kind of bond's median, and leaves out bonds to hydrogen. The formation energy is from the elements' crystals and molecules, whose runs had their own cutoff and k-meshes, with no correction. The electrons' responses are plain r²SCAN's. The spectrum is of independent electrons on a finer mesh, with the empty bands raised by HSE06's shift. The index is at 633 nm, from ε∞ in a finite field, with that spectrum's dispersion. A defect's absorption can pull a cell's index below √ε∞.", "check_against_measurements": {"summary": "Against measurements on deposited films, at their measured densities, this method's mean error, and its root-mean-square error in a change, were: Young's modulus 15% high and 31% (9 cases, and 4 with no value); index 31% high and 76% (10 cases, and 7 with no value); dielectric constant κ 4% low and 23% (13 cases, and 1 with no value). Over amorphous materials of all sorts, they were 1% high and 2% for 50 bond lengths, and 1% high and 13% for 53 coordination numbers. The index did no better than predicting no change. No formation energy or thermal conductivity was compared.", "properties": {"Young's modulus": {"bar": "missed, with an error in a change of 31%, against a bar of 22% and 143% for predicting no change", "least_change_taken_as_resolved": "37%"}, "dielectric constant κ": {"bar": "missed, with an error in a change of 23%, against a bar of 15% and 40% for predicting no change", "least_change_taken_as_resolved": "27%"}, "mean bond length": {"bar": "missed, with an error in a change of 2.7% among films, against a bar of 2% and 22% for predicting no change", "least_change_taken_as_resolved": "4%"}, "mean coordination number": {"bar": "missed, with an error in a change of 13% (15% among films), against a bar of 10% and 69% for predicting no change", "least_change_taken_as_resolved": "17%"}}, "failed": {"refractive index": "an error in a change of 76%, against a bar of 3.5% and 18% for predicting no change"}}, "atoms_in_the_cell": {"N": 42, "Si": 58}, "density_g_per_cm3": 2.8, "youngs_modulus_gpa": 208.06, "mean_coordination": 3.6, "mean_bond_length_angstrom": 1.941, "formation_energy_ev_per_atom": -0.649, "pressure_gpa": -0.511, "bulk_modulus_gpa": 127.5, "shear_modulus_gpa": 84.713, "failures": [], "structure_from_the_learned_potential": {"cubic_cell_side_angstrom": 10.956, "positions_angstrom": {"N": [[4.574, 7.29, 9.15], [9.086, 1.512, 5.002], [7.613, 4.696, 8.148], [4.548, 7.359, 4.492], [0.579, 3.816, 7.262], [0.526, 8.123, 10.887], [3.461, 4.938, 0.467], [7.873, 1.804, 7.796], [6.817, 2.391, 3.361], [10.49, 1.2, 7.0], [3.276, 7.231, 6.807], [3.582, 2.198, 6.584], [8.079, 8.203, 4.669], [5.275, 2.382, 8.732], [5.066, 0.763, 0.012], [0.728, 4.263, 0.056], [6.013, 8.581, 6.481], [10.186, 5.741, 8.953], [4.545, 4.787, 7.798], [8.965, 9.02, 0.735], [8.234, 10.27, 6.79], [6.123, 3.129, 6.294], [2.099, 5.673, 8.893], [0.583, 6.254, 6.476], [8.956, 4.77, 0.344], [2.594, 0.337, 8.209], [4.276, 4.368, 4.734], [9.774, 3.075, 9.26], [5.547, 0.336, 7.048], [7.234, 2.797, 10.356], [5.564, 6.786, 0.658], [2.766, 3.041, 9.385], [9.468, 9.198, 9.083], [6.179, 5.516, 3.083], [6.406, 5.92, 5.896], [4.881, 0.19, 2.689], [3.604, 9.921, 5.892], [6.4, 8.523, 2.564], [6.615, 10.662, 4.582], [7.727, 7.049, 9.784], [6.536, 9.154, 10.138], [8.509, 7.367, 7.198]], "Si": [[4.715, 2.776, 5.345], [3.955, 0.885, 1.389], [5.3, 5.788, 4.544], [8.527, 6.182, 8.514], [0.615, 5.433, 7.935], [3.916, 3.178, 8.091], [5.578, 2.296, 10.393], [6.582, 10.182, 6.252], [0.788, 3.687, 5.54], [6.365, 3.856, 2.413], [8.837, 0.942, 6.667], [3.489, 7.895, 3.19], [8.205, 8.722, 10.176], [1.811, 7.275, 5.857], [0.447, 3.415, 1.625], [4.985, 9.448, 2.083], [3.835, 6.578, 1.071], [10.855, 1.546, 5.253], [9.818, 8.12, 4.618], [4.392, 8.3, 5.976], [1.811, 9.698, 8.283], [0.01, 9.351, 3.038], [7.243, 7.428, 6.032], [8.566, 2.354, 3.59], [3.639, 6.213, 8.162], [1.378, 0.549, 3.531], [1.783, 1.572, 9.207], [3.587, 8.775, 9.5], [5.166, 10.015, 10.714], [1.675, 6.434, 3.591], [10.315, 7.976, 1.22], [6.222, 1.841, 7.451], [10.951, 2.427, 8.125], [10.199, 4.502, 10.172], [3.786, 0.43, 6.924], [6.045, 7.421, 10.076], [0.055, 9.505, 9.857], [2.012, 10.502, 1.384], [0.475, 0.573, 0.009], [10.719, 5.996, 4.877], [0.51, 9.277, 6.27], [8.04, 3.357, 0.816], [9.797, 4.472, 3.281], [8.96, 6.027, 1.609], [4.404, 3.559, 1.072], [9.63, 1.633, 1.526], [5.719, 1.078, 3.908], [6.213, 4.676, 7.084], [6.676, 6.853, 2.025], [2.222, 8.299, 0.369], [9.27, 8.978, 7.382], [9.03, 10.252, 2.025], [2.442, 2.627, 2.593], [2.312, 9.753, 4.684], [8.11, 3.12, 8.878], [2.263, 4.508, 10.221], [7.42, 9.448, 3.598], [2.623, 4.38, 4.157]]}}, "structure_relaxed_by_dft": {"cubic_cell_side_angstrom": 10.956, "positions_angstrom": {"N": [[4.598, 7.324, 9.119], [9.037, 1.402, 5.179], [7.618, 4.735, 8.151], [4.53, 7.322, 4.448], [0.41, 3.891, 7.081], [0.488, 8.153, 10.869], [3.533, 5.05, 0.241], [7.793, 1.826, 7.938], [6.768, 2.43, 3.426], [10.374, 1.221, 7.272], [3.364, 7.183, 6.764], [3.616, 2.216, 6.554], [8.104, 8.303, 4.677], [5.255, 2.399, 8.769], [5.07, 0.78, 0.073], [0.783, 4.118, 10.891], [6.024, 8.567, 6.446], [10.216, 5.779, 8.933], [4.593, 4.803, 7.77], [8.929, 9.067, 0.764], [8.142, 10.295, 6.942], [6.14, 3.121, 6.308], [2.101, 5.678, 8.79], [0.656, 6.509, 6.471], [9.047, 4.842, 0.46], [2.52, 0.36, 8.034], [4.24, 4.326, 4.684], [9.731, 3.155, 9.317], [5.51, 0.338, 7.063], [7.195, 2.91, 10.423], [5.649, 6.775, 0.639], [2.789, 3.073, 9.278], [9.464, 9.228, 9.134], [6.185, 5.515, 3.093], [6.412, 5.924, 5.864], [4.989, 0.09, 2.725], [3.611, 9.891, 5.866], [6.399, 8.495, 2.608], [6.638, 10.688, 4.638], [7.758, 7.077, 9.772], [6.533, 9.176, 10.132], [8.523, 7.391, 7.187]], "Si": [[4.746, 2.771, 5.325], [3.981, 0.771, 1.494], [5.276, 5.762, 4.527], [8.554, 6.209, 8.506], [0.61, 5.493, 7.826], [3.949, 3.204, 8.039], [5.54, 2.341, 10.434], [6.558, 10.185, 6.289], [0.674, 3.428, 5.361], [6.307, 3.875, 2.428], [8.762, 0.962, 6.861], [3.51, 7.655, 3.038], [8.196, 8.742, 10.205], [2.052, 7.112, 5.64], [0.649, 2.644, 1.036], [4.968, 9.377, 2.099], [3.913, 6.578, 0.978], [10.819, 1.138, 5.495], [9.844, 8.389, 4.679], [4.425, 8.293, 5.924], [1.778, 9.719, 8.2], [10.774, 9.541, 2.96], [7.269, 7.439, 5.993], [8.499, 2.431, 3.904], [3.675, 6.212, 8.141], [1.419, 0.113, 3.519], [1.821, 1.619, 9.077], [3.572, 8.774, 9.464], [5.162, 10.023, 10.721], [1.642, 6.239, 3.488], [10.302, 8.031, 1.238], [6.18, 1.842, 7.5], [10.908, 2.559, 8.163], [10.222, 4.564, 10.204], [3.774, 0.439, 6.836], [6.073, 7.433, 10.057], [0.07, 9.542, 9.833], [2.187, 10.32, 1.382], [0.87, 0.578, 10.878], [10.654, 6.326, 4.984], [0.193, 9.713, 6.244], [8.029, 3.469, 0.87], [9.705, 4.503, 3.965], [9.105, 5.986, 1.807], [4.348, 3.659, 1.002], [9.451, 1.87, 1.831], [5.734, 1.055, 3.937], [6.245, 4.688, 7.062], [6.738, 6.84, 2.051], [2.216, 8.24, 0.316], [9.205, 9.031, 7.45], [8.897, 10.416, 1.953], [2.691, 2.607, 2.262], [2.182, 9.41, 4.938], [8.068, 3.183, 8.945], [2.282, 4.519, 10.104], [7.403, 9.512, 3.591], [2.573, 4.168, 4.062]]}}, "run_times": ["melt and quenches on learned NEPs in LAMMPS, and an anneal on PET-MAD-S 1.6, 6 runs (100 atoms): 3,886 to 5,588 s each on 4 vCPUs (AMD EPYC).", "r²SCAN+rVV10 relaxation in VASP, 6 runs (100 atoms): 448 to 1,775 s each on 16 vCPUs (AMD EPYC, Intel Xeon).", "r²SCAN response to a field in VASP, 3 runs (100 atoms): 1,472 to 1,981 s each on 16 vCPUs (AMD EPYC).", "r²SCAN+rVV10 force constants in VASP, 3 runs (100 atoms): 628 to 820 s each on 16 vCPUs (AMD EPYC, Intel Xeon).", "r²SCAN+rVV10 elastic constants in VASP, 6 runs (100 atoms): 889 to 2,487 s each on 16 vCPUs (AMD EPYC).", "HSE06 levels in VASP, 4 runs (100 atoms): 69 to 192 s each on 16 vCPUs (AMD EPYC, Intel Xeon).", "r²SCAN optical spectrum in VASP, 4 runs (100 atoms): 334 to 538 s each on 16 vCPUs (AMD EPYC).", "r²SCAN response to a field in VASP, with no result: 89 s on 16 vCPUs (AMD EPYC)."]}